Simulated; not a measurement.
{"formula": "K2Te3", "space_group": "Pnma", "property": "point defect", "of": {"defect": "N on Te's site", "site": ["Te", "4c", 0.0169, 0.25, 0.696]}, "method": {"name": "r²SCAN+rVV10 supercell at one k-point, searched from several starting structures in PBEsol, corrected for its size, and set against HSE06's band edges", "program": "VASP 6.6.1, with our DFT code for the band edges and the permittivity, and pydefect 0.10.1 for the correction", "known_error": "Twenty-four acceptors' levels were 0.26 eV from measured ones on average, and mostly too deep; formation energies were 0.5 eV off for Schottky and Frenkel pairs, nearly all in halides, and a like calculation of neutral oxygen vacancies was 0.8 eV off."}, "notes": ["N₂ is taken as no richer than at 1000 K and 1 bar, and all else is at 0 K.", "Only the nearest neighbours are listed, so longer bonds may be left out.", "The remaining notes are on the crystal's structure and ground state.", "Without spin–orbit coupling, a narrow gap in r²SCAN+rVV10 of a compound of Sb, Te, Hg or Tl can be too wide as well as too narrow."], "caution": "Some of these results are doubtful; see the notes after them.", "values": {"host_band_gap_eV": 1.26, "stable_charges": null, "transition_levels": [{"charges": "0/-1", "above_valence_band_eV": null, "below_conduction_band_eV": null}], "formation_energy_with_fermi_level_at_valence_band_top_eV": {"0": null, "-1": 4.71}, "formation_energy_with_fermi_level_in_mid_gap_eV": 4.08, "growth_for_these_energies": {"favours_the_defect": "most", "chemical_potentials_from_elements_at_0_K_eV": {"N": -1.03, "Te": -0.24}, "in_equilibrium_with": ["N₂ gas at 1000 K and 1 bar", "solid K₂Te₂ (structure by analogy)"]}}, "structure": {"cell": {"a": 15.983, "b": 10.077, "c": 4.569}, "sites": [["K", "8d", 0.1232, 0.0296, 0.2199], ["Te", "4c", 0.0169, 0.25, 0.696], ["Te", "4c", 0.2392, 0.25, 0.7915], ["Te", "4c", 0.3767, 0.25, 0.1882]], "relaxed_in": "r²SCAN+rVV10", "starting_structure": "a measured one from the Crystallography Open Database"}, "ground_state": {"method": "r²SCAN+rVV10", "program": "our DFT code", "energy_above_hull_meV_per_atom": 0, "magnetic_order": "none"}, "notes_on_the_results": {"notes": ["Charges from +1 to −1 were calculated, in a supercell of 60 atoms whose images lie 10.1 Å apart. There, at one mean-value k-point, away from Γ, VASP relaxed eleven defect structures with PBEsol, and then, with r²SCAN+rVV10, the best at each charge that the defect held. A relaxation stops, often at its first step in the second functional, once it is predicted to gain under 4 meV more in the first or 8 meV in the second, and that gain is counted. One that runs out of steps may have up to 50 meV left. The size correction (after Kumagai and Oba) uses a static permittivity of 5 to 20 by axis. Of three sites it is on the one that is lowest at a charge of −1, by 0.06 and 0.10 eV in PBEsol. Its other charges were started only there, and on another site its levels may differ.", "Aligned by the mean electrostatic potential, HSE06's valence-band top lies 0.29 eV below r²SCAN+rVV10's, and its conduction-band bottom 0.17 eV above r²SCAN+rVV10's, whose gap is 0.80 eV with the supercell's settings. These values leave out spin–orbit coupling, which narrows the ground state's gap by 0.02 eV. Unless it is said below, a deep level stays put while those edges move, so its depth changes by that edge's shift.", "The level (0/−1) isn't settled: at a charge of 0, not every starting structure settled in the search for a distortion that traps its hole. Whatever that state's energy, the charges +1 and −1 cross 0.42 eV above the valence-band top and 0.85 eV below the conduction-band bottom, so the acceptor level is at least that deep.", "At a charge of −1, it has 2 Te at 2.02 to 2.14 Å, where Te had 1 Te at 2.85 Å, and lies 1.4 Å off the site, and one Te atom has moved 1.1 Å towards the defect's site. At a charge of +1, it has 2 Te at 1.99 to 2.15 Å, where Te had 1 Te at 2.85 Å, and lies 1.2 Å off the site.", "Not every starting structure settled in the search for a distortion that traps a hole at a charge of −1, so a lower state at a charge of 0 may have been missed.", "These further numbers aren't settled. A state at a charge of 0 isn't counted, since a carrier might trap itself more deeply. If it is counted, then by r²SCAN+rVV10's own states, at +1, 0 and −1, (+1/0) lies 0.06 eV above the valence-band top, and (0/−1) lies 0.49 eV below the conduction-band bottom. The formation energy in mid-gap is then 3.94 eV, under the conditions of growth that favour the defect most. At a charge of 0 the search for a trapped hole found one that is bound by 0.82 eV, but its level reached the gap's other edge, where this method can't follow it. The distortion that traps the hole costs 0.38 eV, so that its light would peak at 0.06 eV.", "Whether a charge more positive than 0 is stable isn't known, since that turns on an energy that this method can't give.", "These numbers aren't settled, and are only for information. The charges that came out stable are +1 and −1. With the Fermi level at the valence-band top, the formation energy came out at 3.88 eV at a charge of +1 and 4.62 eV or less at 0. A bound isn't a run's energy, but that of the next charge with a weakly bound carrier added. Counted from the valence-band top, the runs put the level (+1/−1) at 0.42 eV.", "The remaining notes are on the crystal's structure and ground state.", "Learned potentials relaxed some other structures of this formula and put them higher, and DFT didn't calculate them, so one may still be lower."]}, "run_times": {"this_property": ["Our DFT code, r²SCAN single point, 2 runs (20 atoms): 26 s (60 k-points) and 32 s (16 k-points) on 4 vCPUs.", "Our DFT code, r²SCAN single point with band energies, 2 runs (20 atoms, 36 k-points): 34 s (bands at 26 k-points) and 93 s (bands at 73 k-points) on 4 vCPUs (Intel Xeon 6975P-C).", "Our DFT code, HSE06 single point with band energies (20 atoms, 20 k-points, bands at 4 k-points): 6.3 min on 32 vCPUs (Intel Xeon).", "Our DFT code, r²SCAN single point with band energies (20 atoms, 32 k-points, bands at 4 k-points): 49 s on 4 vCPUs (Intel Xeon Platinum 8488C).", "Our DFT code, r²SCAN DFPT Γ-point phonons, permittivity and Born charges with their ground state (20 atoms, 36 k-points, 312-point k-mesh for the density and further k-points of its own for the field's response): 23 s on one H100 GPU.", "pydefect, finite-size charge corrections, 26 runs: 2 to 5 s each on 4 vCPUs, summing to 76 s.", "Its runs, timed or not, include those on the perfect crystal, and any on an element, but not those behind its hull of competing phases."]}}